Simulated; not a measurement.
{"formula": "HfMoSi", "space_group": "Pnma", "property": "phonon spectrum", "method": {"name": "harmonic phonons by finite displacements in r²SCAN", "program": "The DFT code for the forces and phonopy 4.13 for the interpolation, with our own scripts for the force constants and sums", "known_error": "In our tests on crystals that r²SCAN makes metals without moments, the entropy at 298 K was typically 2% from the measured one and at worst 13% too low (13 crystals), the highest optical frequency at Γ, without any longitudinal shift, typically 4% and at worst 14% (14), and the zone's boundary wasn't tested."}, "notes": ["The force constants are from frozen waves at 9 distinct wavevectors, on a superlattice that is at least 13 Å across.", "The electrons are smeared by 0.15 eV, which weakens any anomaly that comes from the Fermi surface.", "The sums over the modes are given whether or not the crystal survives to each temperature, and leave out anharmonicity, thermal expansion and the electrons' part.", "The k-points can move a metal's low modes far: in our tests a denser mesh raised one by half in one metal, and made a large imaginary one real in another.", "An instability that the Fermi surface causes between the calculated wavevectors could be missed, as could a weak one to a uniform strain.", "The Debye temperature is that of a Debye spectrum with the same mean frequency, and can lie far from the usual one, which rests on the sound waves.", "The dispersion's lines are in the reciprocal axes of the conventional cell, and run from Γ up to the wave that doubles the primitive cell. A point with * is interpolated, which is least sure for the lowest branches, and can make a real mode imaginary.", "Wavevectors q are in the reciprocal axes of the conventional cell.", "The values leave out spin–orbit coupling."], "structure": {"cell": {"a": 6.928, "b": 3.486, "c": 8.174}, "sites": [["Hf", "4c", 0.044, 0.25, 0.1674], ["Mo", "4c", 0.1338, 0.25, 0.5625], ["Si", "4c", 0.2565, 0.25, 0.8631]], "relaxed_in": "r²SCAN", "starting_structure": "a calculated one from the Materials Project"}, "values": {"has_imaginary_modes": false, "highest_frequency_cm-1": 417, "optical_frequencies_at_gamma_cm-1": [100, 110, 114, 114, 122, 125, 130, 135, 138, 152, 158, 167, 177, 180, 182, 186, 197, 211, 214, 219, 232, 341, 345, 346, 348, 367, 369, 374, 376, 399, 409, 411, 417], "frequencies_at_zone_boundary_cm-1": {"q = (0, 0, 1/2)": [64, 64, 71, 71, 103, 103, 117, 117, 129, 129, 135, 135, 156, 156, 169, 169, 188, 188, 190, 190, 215, 215, 216, 216, 339, 339, 348, 348, 370, 370, 372, 372, 403, 403, 413, 413], "q = (1/2, 0, 0)": [74, 74, 88, 88, 109, 109, 116, 116, 128, 128, 129, 129, 152, 152, 161, 161, 182, 182, 196, 196, 225, 225, 231, 231, 338, 338, 346, 346, 368, 368, 374, 374, 403, 403, 413, 413], "q = (1/2, 0, 1/2)": [93, 93, 101, 101, 106, 106, 111, 111, 122, 122, 123, 123, 152, 152, 163, 163, 193, 193, 201, 201, 208, 208, 224, 224, 340, 340, 344, 344, 371, 371, 372, 372, 406, 406, 411, 411], "q = (0, 1/2, 1/2)": [108, 108, 114, 114, 122, 122, 127, 127, 136, 136, 142, 142, 170, 170, 189, 189, 192, 192, 207, 207, 222, 222, 223, 223, 334, 334, 342, 342, 385, 385, 395, 395, 398, 398, 403, 403], "q = (1/2, 1/2, 1/2)": [109, 109, 109, 109, 127, 127, 127, 127, 137, 137, 137, 137, 179, 179, 179, 179, 200, 200, 200, 200, 224, 224, 224, 224, 339, 339, 339, 339, 393, 393, 393, 393, 401, 401, 401, 401], "q = (0, 1/2, 0)": [109, 109, 116, 116, 120, 120, 131, 131, 132, 132, 145, 145, 175, 175, 189, 189, 197, 197, 205, 205, 220, 220, 224, 224, 334, 334, 343, 343, 387, 387, 395, 395, 399, 399, 402, 402], "q = (1/2, 1/2, 0)": [113, 113, 113, 113, 125, 125, 125, 125, 138, 138, 138, 138, 180, 180, 180, 180, 201, 201, 201, 201, 224, 224, 224, 224, 339, 339, 339, 339, 393, 393, 393, 393, 401, 401, 401, 401]}, "dispersion_cm-1": {"(ζ, 0, 0)": {"ζ = 0": [0, 0, 0, 100, 110, 114, 114, 122, 125, 130, 135, 138, 152, 158, 167, 177, 180, 182, 186, 197, 211, 214, 219, 232, 341, 345, 346, 347, 367, 369, 374, 376, 399, 409, 411, 417], "ζ = 1/4*": [40, 45, 66, 96, 107, 119, 120, 120, 121, 122, 135, 136, 151, 154, 162, 172, 181, 183, 188, 197, 217, 221, 225, 232, 338, 344, 346, 346, 368, 368, 374, 375, 400, 407, 412, 416], "ζ = 1/2": [74, 74, 88, 88, 109, 109, 116, 116, 128, 128, 129, 129, 152, 152, 161, 161, 182, 182, 196, 196, 225, 225, 231, 231, 338, 338, 346, 346, 368, 368, 374, 374, 403, 403, 413, 413]}, "(0, ζ, 0)": {"ζ = 0": [0, 0, 0, 100, 110, 114, 114, 122, 125, 130, 135, 138, 152, 158, 167, 177, 180, 182, 186, 197, 211, 214, 219, 232, 341, 345, 346, 347, 367, 369, 374, 376, 399, 409, 411, 417], "ζ = 1/4*": [81, 88, 110, 113, 113, 115, 117, 123, 125, 128, 132, 135, 163, 169, 171, 171, 181, 202, 204, 204, 213, 214, 221, 230, 341, 341, 341, 344, 377, 381, 383, 387, 400, 405, 405, 406], "ζ = 1/2": [109, 109, 116, 116, 120, 120, 131, 131, 132, 132, 145, 145, 175, 175, 189, 189, 197, 197, 205, 205, 220, 220, 224, 224, 334, 334, 343, 343, 387, 387, 395, 395, 399, 399, 402, 402]}, "(0, 0, ζ)": {"ζ = 0": [0, 0, 0, 100, 110, 114, 114, 122, 125, 130, 135, 138, 152, 158, 167, 177, 180, 182, 186, 197, 211, 214, 219, 232, 341, 345, 346, 347, 367, 369, 374, 376, 399, 409, 411, 417], "ζ = 1/4*": [33, 36, 60, 89, 100, 110, 116, 124, 126, 133, 133, 137, 153, 162, 164, 174, 176, 184, 195, 201, 206, 212, 218, 227, 339, 342, 347, 348, 368, 370, 373, 374, 400, 408, 410, 416], "ζ = 1/2": [64, 64, 71, 71, 103, 103, 117, 117, 129, 129, 135, 135, 156, 156, 169, 169, 188, 188, 190, 190, 215, 215, 216, 216, 339, 339, 348, 348, 370, 370, 372, 372, 403, 403, 413, 413]}}, "density_of_states": {"bin_width_cm-1": 25, "percent_of_modes": [0, 0, 1, 4, 16, 12, 9, 9, 13, 3, 0, 0, 0, 11, 3, 10, 9]}, "mean_frequency_cm-1": 229, "mean_frequency_by_element_cm-1": {"Hf": 128, "Mo": 205, "Si": 354}, "debye_temperature_of_the_mean_frequency_K": 439, "widest_gap_cm-1": 102, "branch_groups": [{"branches": 24, "range_cm-1": [0, 232], "kinetic_energy_percent": {"Hf": 49, "Mo": 46}}, {"branches": 4, "range_cm-1": [334, 348], "kinetic_energy_percent": {"Si": 93}}, {"branches": 8, "range_cm-1": [367, 417], "kinetic_energy_percent": {"Si": 89}}], "zero_point_energy_meV_per_atom": 42.5, "vibrational_free_energy_meV_per_atom": {"50 K": 42, "100 K": 40, "200 K": 26, "298 K": 3, "600 K": -110, "1000 K": -318}, "vibrational_entropy_J_per_K_mol_atoms": {"50 K": 1.8, "100 K": 7.5, "200 K": 18.7, "298 K": 27.1, "600 K": 43.5, "1000 K": 56.0}, "isochoric_heat_capacity_J_per_K_mol_atoms": {"50 K": 4.7, "100 K": 12.2, "200 K": 19.6, "298 K": 22.2, "600 K": 24.2, "1000 K": 24.7}, "isochoric_specific_heat_at_298_K_J_per_g_K": 0.22, "mean_on_site_force_constant_N_per_m": {"Hf": 192, "Mo": 259, "Si": 215}, "rms_displacement_along_one_axis_at_298_K_Å": {"Hf": 0.057, "Mo": 0.052, "Si": 0.061}, "rms_displacement_along_one_axis_at_0_K_Å": {"Hf": 0.028, "Mo": 0.031, "Si": 0.043}, "rms_displacement_by_axis_at_298_K_Å": {"Hf": {"a": 0.059, "b": 0.056, "c": 0.058}, "Mo": {"a": 0.053, "b": 0.055, "c": 0.049}, "Si": {"a": 0.062, "b": 0.061, "c": 0.061}}}, "ground_state": {"method": "r²SCAN", "program": "dft", "energy_above_hull_meV_per_atom": 0, "magnetic_order": "none"}, "notes_on_the_results": {"notes": ["The zone's boundary is listed only where a wave doubles the cell. The softest mode there has 68% of its kinetic energy on Hf and 23% on Mo, and moves the atoms mostly along a. Hf moves furthest."]}, "run_times": {"this_property": ["r²SCAN single point, 69 runs: from 23 s (12 atoms, 512 k-points) to 7.5 min (48 atoms, 128 k-points) on 16 vCPUs, summing to 3.1 h.", "phonopy, phonon spectrum and thermal properties from given force constants (12 atoms): 1 s on 4 vCPUs (AMD EPYC).", "phonopy, phonon density of states from given force constants (12 atoms): 2 s on 4 vCPUs (AMD EPYC).", "phonopy, phonon dispersion from given force constants (12 atoms): 2 s on 4 vCPUs (AMD EPYC).", "Together these used 49 vCPU-hours."]}}